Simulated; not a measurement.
{"formula": "Sr2PtInO6", "space_group": "P2_1/c", "property": "orbital make-up of the electronic states", "method": {"name": "r²SCAN, with Löwdin's projections of the states", "program": "our DFT code", "known_error": "In our tests on 61 crystals, our DFT code and VASP agreed within 0.05 eV on a centre and 1 point on a share nine times in ten, but another choice of orbitals often changes a share by 10 to 60% of itself, and typically moves a centre by 0.1 eV, or by 0.3 for an early metal's d and 0.7 for a metal's p."}, "notes": ["Our DFT code projects the states on free atoms' orbitals, made orthogonal by Löwdin's method, and our own script averages over energy, so counts and shares are approximate.", "A shell's centre is the mean energy of the middle 80% of its filled states, over all its element's atoms, and its marks are the means around their 10% and 90% points. Its count includes its share of the bonds, so a formally empty shell has one too.", "What a shell has below the lowest energy that is counted, as in the 2s bands of N, O and F, is left out, so its count can be short.", "Energies are from the Fermi level, and states are counted down to −12 eV, or −17 for In 5s. A shell may have gaps between its marks, so its centre is a mean and needn't be a level. Weight in a distant band can pull a mark far out, and the centre too.", "Densities of states are of both spins, and are converged to about 5%, except beside narrow peaks and in dips. Those at the Fermi level are averaged over about 0.1 eV, so beside a steep edge they take in its tail.", "The rest of the states lies in shells that aren't named, such as most elements' outer s, or in no orbital, as between the atoms. Most metals' empty p shells aren't projected on, so their neighbours' counts and shares take in part of that weight.", "The empty d shell of Sr is projected on for the shares, and not for the counts.", "The d shell of Sr is wide enough to take in part of the neighbours' states, so its weight at the Fermi level can be too high.", "These states are calculated without spin–orbit coupling, which would split In 5p and Pt 5d.", "The remaining notes are on the crystal's structure and ground state.", "Without a U, r²SCAN can turn an insulating oxide or halide with moments into a metal.", "The magnetic orders were compared without spin–orbit coupling, which is strong on Pt, and can change which is lowest.", "r²SCAN can give a metal moments that are too large, or that the real one lacks, and can choose the wrong order."], "caution": "The crystal's structure or ground state is in some doubt; see the notes after the results.", "structure": {"cell": {"a": 5.703, "b": 5.726, "c": 9.854, "beta": 125.09}, "sites": [["Sr", "4e", 0.2418, 0.037, 0.7493], ["Pt", "2a", 0, 0, 0], ["In", "2d", 0.5, 0, 0.5], ["O", "4e", 0.1603, 0.2208, 0.4603], ["O", "4e", 0.2384, 0.7036, 0.4604], ["O", "4e", 0.3151, 0.0164, 0.2402]], "relaxed_in": "r²SCAN", "starting_structure": "a calculated one from the Alexandria database"}, "values": {"filled_shells": {"Pt 5d": {"electrons_per_atom": 7.3, "centre_eV": -4.28, "lower_mark_eV": -6.3, "upper_mark_eV": -0.3}, "In 5s": {"electrons_per_atom": 0.5, "centre_eV": -6.09, "lower_mark_eV": -7.3, "upper_mark_eV": -2.3}, "In 5p": {"electrons_per_atom": 0.7, "centre_eV": -4.02, "lower_mark_eV": -6.3, "upper_mark_eV": -1.4}, "O 2p": {"electrons_per_atom": 5.0, "centre_eV": -2.53, "lower_mark_eV": -5.7, "upper_mark_eV": -0.8}}, "states_at_the_fermi_level_per_eV_per_atom": 0.5, "mean_states_per_eV_per_atom_in_ranges_from_the_fermi_level": {"−1.5 to 0 eV": 0.77, "−0.3 to 0 eV": 0.74, "0 to 0.3 eV": 0.29, "0 to 1.5 eV": 0.068}, "shares_at_the_fermi_level_percent": {"O 2p": 58, "Pt 5d": 35, "Sr 4d": 3, "In 5p": 1, "In 5s": 1, "the rest": 3}, "states_at_the_fermi_level_per_eV_per_atom_of_its_element": {"Sr 4d": 0.07, "Pt 5d": 1.78, "In 5s": 0.025, "In 5p": 0.027, "O 2p": 0.49}}, "ground_state": {"method": "r²SCAN", "program": "our DFT code", "energy_above_hull_meV_per_atom": 8, "magnetic_order": "ferromagnetic", "kind_of_order_is_decided_in_this_method": false}, "notes_on_the_results": {"notes": ["Within 1.5 eV of the Fermi level the density of states, per eV and atom and averaged over about 0.1 eV, is highest (1.50) at −1.30 eV. It stays above half of that from −2.28 to −1.07 eV, which reaches beyond those 1.5 eV. Within 1.5 eV of the Fermi level it is lowest (0.000) at +1.15 eV.", "The remaining notes are on the crystal's structure and ground state.", "The magnetic order is undecided, since the lowest states are too close to rank with confidence.", "Spin–orbit coupling takes the ground state's largest spin moment from 0.32 to 0.13 μB."]}, "run_times": {"this_property": ["Our DFT code, r²SCAN single point with density of states, 2 runs (20 atoms, 180 k-points, 1,152-point k-mesh for the density of states, spin-polarised): 2.5 to 2.6 min each on 16 vCPUs (AMD EPYC).", "Of these, the runs added for the analysis of the shells (methods run: r²SCAN) used 42 vCPU-minutes.", "Of these, the runs added for the analysis of the Fermi level (methods run: r²SCAN) used 39 vCPU-minutes.", "A calculation may also rest on runs that weren't added for it."]}}